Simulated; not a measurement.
{"compound": "Ca(C13H25N2)2", "formula": "C26H50CaN4", "g_per_mol": 458.8, "ligands_with_charges_guessed_from_their_bond_lengths": {"C13H25N2": "CC(=CC(C)=NC(C)(C)C)[N-]C(C)(C)C, bound by 3 C and 2 N in the start"}, "crystal": "This packing is hypothetical. The start is the measured structure of Sr(C13H25N2)2 (at 295 K, 2004, doi:10.1021/om049566c; COD 4062719), with its Sr replaced by Ca. A real crystal of the compound, if there is one, may pack or join in another way, which would probably make it less volatile. As it's used here, it's in P2_1/c and is made of molecules, with 4 C26H50CaN4 in a primitive cell.", "method": "Plane-wave PAW DFT in VASP 6.6.1, at 520 eV, without spin–orbit coupling. rev-vdW-DF2 relaxed the crystal, with its cell and in its starting symmetry unless a mode at Γ proved clearly unstable, and the free molecule. r²SCAN-D4, r²SCAN+rVV10 and, in all but the dearest crystals, PBE0-D4 are single points on those structures. The compound is taken to stay this crystal and to evaporate whole: melting, other crystal forms, the loss of a ligand and decomposition weren't calculated, so a value doesn't show that it can be sublimed. Each molecule is in a cube that keeps it over 9 Å from its images, with a dipole correction. The crystal's k-mesh is 2×2×1 for its energies, in a primitive cell of 10.4×11.2×23.8 Å, and repeats over at least 10.5 Å for its relaxation. PBE0's exact exchange is cut off at 7 Å in both phases. No larger or smaller molecule was tried in the vapour. Its vibrations weren't calculated, so it has no vapour pressure, and the crystal's stability is untested.", "known_errors": ["In a check against measurements, rev-vdW-DF2 met our marks for enthalpies and temperatures, but missed our mark for changes between like compounds. They're mostly halides, carbonyls, cyclopentadienyls and β-diketonates, with no amide or alkoxide. Some vibrations, single points and gases' shapes were redone after its first scores.", "On 69 measured crystals the enthalpy's mean error was 13% in rev-vdW-DF2, 13% in r²SCAN-D4, 19% in r²SCAN+rVV10 and 11% in PBE0-D4, with biases of +8%, +3%, +17% and +3%. Part of that is the measurements', as two of one compound differ by 13% on average, in the 39 that have several. In rev-vdW-DF2 the change between 92 like pairs was off by 14 kJ/mol (81% of its mean size), with the right sign in 40 of the 53 changes of 10 kJ/mol or more.", "On 29, the kelvins at which a measured pressure is reached were off by 8%, 12%, 8% and 12%, in that order of methods, and the pressures by a mean 1.0, 1.6, 1.0 and 1.7 powers of ten. For the 16 metal-organics, hypothetical packings included, log10 of the calculated pressure over the measured one averaged +1.2, +1.9, +0.1 and +2.4, and 9 M(acac)3's entropies of sublimation were 12 to 20% too high, which r²SCAN+rVV10's high enthalpies offset.", "Hypothetical packings were off by 24% in 25 enthalpies and 15% in 6 temperatures, in rev-vdW-DF2. The worst temperature, ZrBr4's, was off by -44%.", "A second DFT program, our DFT code, repeated 44 early crystals' static energies on the same structures. It differed by a mean 1.5% in r²SCAN+rVV10, but was always lower in rev-vdW-DF2: by 4 to 7% for compounds with carbon, and by up to 18% for halides.", "In small crystals, 680 eV (six tested) or finer grids (five) moved the static energies by 0.6% at most. Another 3 Å on the least vacuum and the mesh's least repeat (eleven) moved them by up to 0.3%, or 2% in SbI3. A larger cell for the vibrations moved six crystals' entropies by up to 1.6%, and their lowest optical modes by up to 7%, but in 39 whose first cell had forces of over 0.04 eV/Å it moved the entropy by up to 6%, and in 17 of those a low mode by 10 to 58%. ", "For a random 30 early molecules of over 35 atoms, a longer search of the gas's shapes, from another seed, gained at most 0.6 kJ/mol (0.3% of the static energy). "], "spin": {"net_unpaired_electrons": "0", "about": "No other spin of the crystal's own molecule was calculated."}, "sublimation": [{"change": "Ca(C13H25N2)2, crystal → Ca(C13H25N2)2, gas", "static_energy_kJ_per_mol": {"rev-vdW-DF2": 146.9, "r²SCAN-D4": 127.3, "r²SCAN+rVV10": 151.5, "PBE0-D4": 116.6, "range": "34.9 kJ/mol, 26% of their mean size"}, "enthalpy_at_298_K_kJ_per_mol_guessed_as_2RT_less": {"rev-vdW-DF2": 141.9, "r²SCAN-D4": 122.3, "r²SCAN+rVV10": 146.6, "PBE0-D4": 111.7, "range": "34.9 kJ/mol, 27% of their mean size"}}], "parts_of_the_first_static_energy_kJ_per_mol": {"parting_the_rigid_molecules_in_rev-vdW-DF2": 154.3, "their_relaxing_in_the_gas_in_rev-vdW-DF2": -7.4, "the_D4_term_of_r²SCAN-D4": 95.4, "the_D4_term_of_PBE0-D4": 147.9}, "in_rev-vdW-DF2": {"mean_bonds_Å": {"relaxed_crystal": {"Ca–N": 2.349, "Ca–C": 2.843}, "gas": {"Ca–N": 2.341, "Ca–C": 2.848}}, "crystal": {"density_g_per_cm3": 1.099, "short_contacts_between_molecules_Å": {"H···H": 2.02, "C···H": 2.73, "C···C": 3.63}, "space_group": "P2_1/c", "hall_symbol": "-P 2ybc", "cell_Å_and_degrees": [10.431, 11.218, 23.817, 90.0, 95.722, 90.0], "fractional_sites": "Ca 0.8003 0.1759 0.3757; N 0.9667 0.3089 0.4090; N 0.7104 0.2726 0.4493; N 0.6273 0.1505 0.3058; N 0.8372 0.9828 0.3431; C 0.1266 0.3845 0.4842; C 0.1214 0.1723 0.4540; C 0.2023 0.3255 0.3904; C 0.5026 0.2158 0.4897; C 0.7074 0.1041 0.5105; C 0.6902 0.3080 0.5506; C 0.6950 0.2933 0.2406; C 0.5244 0.1490 0.2072; C 0.4755 0.3182 0.2722; C 0.0398 0.8593 0.3641; C 0.9035 0.8441 0.2701; C 0.0236 0.0303 0.2966; C 0.9820 0.5107 0.3637; C 0.5708 0.4539 0.4297; C 0.4130 0.0793 0.3326; C 0.7505 0.7985 0.3864; C 0.1026 0.3013 0.4328; C 0.6503 0.2292 0.4989; C 0.5767 0.2258 0.2580; C 0.9485 0.9263 0.3201; C 0.7740 0.4234 0.3857; C 0.6197 0.9823 0.3682; C 0.9103 0.4073 0.3877; C 0.6876 0.3758 0.4233; C 0.5592 0.0750 0.3336; C 0.7414 0.9258 0.3643; H 0.1158 0.4792 0.4728; H 0.2249 0.3719 0.5051; H 0.0575 0.3642 0.5150; H 0.0496 0.1507 0.4835; H 0.2184 0.1590 0.4759; H 0.1093 0.1087 0.4185; H 0.1758 0.2782 0.3504; H 0.2973 0.2926 0.4082; H 0.2128 0.4209 0.3812; H 0.4518 0.3015 0.4910; H 0.4744 0.1723 0.4489; H 0.4693 0.1586 0.5230; H 0.6764 0.0658 0.5496; H 0.8135 0.1086 0.5149; H 0.6761 0.0434 0.4753; H 0.7961 0.3117 0.5580; H 0.6531 0.2708 0.5888; H 0.6538 0.3998 0.5452; H 0.7344 0.3532 0.2749; H 0.6695 0.3476 0.2026; H 0.7705 0.2291 0.2315; H 0.5984 0.0849 0.1966; H 0.4987 0.2066 0.1702; H 0.4379 0.0981 0.2153; H 0.3815 0.2777 0.2771; H 0.4602 0.3843 0.2379; H 0.5091 0.3655 0.3115; H 0.0589 0.9134 0.4026; H 0.1326 0.8418 0.3473; H 0.0006 0.7730 0.3758; H 0.8548 0.7634 0.2835; H 0.9865 0.8152 0.2482; H 0.8354 0.8926 0.2400; H 0.9604 0.0805 0.2651; H 0.0592 0.0922 0.3306; H 0.1076 0.9979 0.2763; H 0.0450 0.5564 0.3969; H 0.9136 0.5770 0.3444; H 0.0430 0.4805 0.3314; H 0.5739 0.5357 0.4045; H 0.5680 0.4804 0.4740; H 0.4802 0.4069 0.4164; H 0.3818 0.1654 0.3486; H 0.3645 0.0685 0.2897; H 0.3780 0.0083 0.3591; H 0.7583 0.7341 0.3520; H 0.6641 0.7747 0.4068; H 0.8350 0.7861 0.4173; H 0.7366 0.5007 0.3614; H 0.5544 0.9335 0.3930"}, "gas": {"Ca(C13H25N2)2": {"search": "The learned potential OrbMol-v2 relaxed 40 shaken starts, with any groups turned, and no other isomer tried. DFT relaxed the shape that it has in the crystal's start, and the potential's lowest. They ended within 0.3 kJ/mol.", "ligand_atoms_at_bonding_distance": "Ca has 6 C and 4 N", "dipole_D": 0.23, "structure_Å": "Ca -0.018 0.043 -0.135; N 1.544 1.715 -0.682; N 1.939 -0.929 0.701; N -1.886 0.477 1.190; N -1.594 -1.307 -1.218; C 3.093 3.379 -1.825; C 2.140 1.408 -2.976; C 0.618 3.299 -2.353; C 2.252 -2.609 -0.965; C 4.043 -2.299 0.737; C 1.815 -3.340 1.373; C -2.013 2.795 0.627; C -3.968 1.710 1.720; C -1.856 2.214 3.042; C -1.311 -2.518 -3.437; C -3.570 -1.644 -2.677; C -1.738 -0.074 -3.262; C 1.884 3.618 0.943; C 2.797 -0.526 3.041; C -2.340 -0.871 3.267; C -1.904 -3.725 -0.581; C 1.844 2.479 -1.908; C 2.521 -2.272 0.515; C -2.429 1.755 1.684; C -2.045 -1.437 -2.617; C 1.767 1.262 1.678; C -1.703 -1.925 1.112; C 1.725 2.150 0.561; C 2.143 -0.123 1.726; C -1.980 -0.696 1.796; C -1.741 -2.239 -0.278; H 2.916 4.317 -1.284; H 3.421 3.645 -2.842; H 3.918 2.839 -1.333; H 3.040 0.838 -2.698; H 2.300 1.866 -3.965; H 1.305 0.696 -3.058; H 0.359 4.074 -1.616; H -0.260 2.644 -2.477; H 0.811 3.796 -3.318; H 1.168 -2.607 -1.169; H 2.727 -1.860 -1.618; H 2.645 -3.605 -1.225; H 4.459 -3.252 0.374; H 4.318 -2.199 1.794; H 4.519 -1.480 0.175; H 2.159 -4.346 1.082; H 0.727 -3.284 1.223; H 2.015 -3.219 2.447; H -0.915 2.883 0.584; H -2.423 3.790 0.862; H -2.379 2.492 -0.367; H -4.355 1.415 0.733; H -4.375 2.702 1.974; H -4.347 0.992 2.461; H -2.274 1.658 3.890; H -2.084 3.280 3.200; H -0.761 2.092 3.047; H -0.221 -2.425 -3.305; H -1.534 -2.389 -4.509; H -1.607 -3.537 -3.159; H -3.880 -2.607 -2.250; H -3.922 -1.611 -3.721; H -4.075 -0.844 -2.112; H -2.219 0.733 -2.688; H -0.651 0.107 -3.282; H -2.101 -0.030 -4.301; H 2.945 3.910 0.971; H 1.477 3.777 1.952; H 1.361 4.292 0.252; H 2.348 0.047 3.865; H 3.871 -0.278 3.025; H 2.696 -1.593 3.267; H -1.539 -0.467 3.907; H -3.266 -0.342 3.530; H -2.476 -1.931 3.513; H -2.767 -3.923 -1.230; H -2.045 -4.297 0.345; H -1.012 -4.115 -1.096; H 1.787 1.764 2.648; H -1.672 -2.797 1.767"}}}, "run_times": ["r²SCAN single point on a molecule, to choose its spin, in VASP (81 atoms): 68 s on 32 vCPUs (AMD EPYC).", "rev-vdW-DF2 relaxation of a crystal and its cell in VASP (324 atoms): 7,627 s on 32 vCPUs (AMD EPYC).", "single points on a crystal, up to r²SCAN+rVV10, in VASP (324 atoms): 1,170 s on 32 vCPUs (AMD EPYC).", "single points on a crystal, up to PBE0, in VASP (324 atoms): 4,563 s on 32 vCPUs (AMD EPYC).", "rev-vdW-DF2 single point on a molecule in its crystal's shape, in VASP (81 atoms): 160 s on 32 vCPUs (AMD EPYC).", "a search of a molecule's shapes, with the learned potential OrbMol-v2 (81 atoms): 572 s on 8 vCPUs (AMD EPYC).", "rev-vdW-DF2 relaxation of a molecule in VASP, 2 runs (81 atoms): 1,305 to 2,586 s each on 32 vCPUs (AMD EPYC).", "single points on a molecule, up to r²SCAN+rVV10, in VASP (81 atoms): 546 s on 32 vCPUs (AMD EPYC).", "single points on a molecule, up to PBE0, in VASP (81 atoms): 568 s on 32 vCPUs (Intel Xeon)."]}